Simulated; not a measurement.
{"series": "Wet etching by H₃PO₄, with 3 further water molecules: Si–OH, with H or SiH₃ on the centre", "what_changes": "the number of SiH₃ groups on the centre", "about": "These values are gathered from the members' own records, and the series may have further members that aren't given here. A pair of members is compared in the methods that have both. The methods disagree on it if two put it in opposite orders, each by more than any stated margin, and it's otherwise too close to tell if one is within that margin. Signs are counted likewise. A percentage is null where the mean size is within the margin. Agreement between methods doesn't show that they're right.", "quantities": [{"quantity": "the free-energy barrier at 25 °C, in kJ/mol, as the largest rise from the separate reactants, their complex or an intermediate", "methods_and_checks": ["Each cluster is a free molecule, whose name gives the bond that breaks after a dash, or as atoms 1 and 2 of its SMILES, and one step's rate isn't a film's etch rate. The functionals' values are def2-TZVPD single points by PySCF 2.15.1, in SMD water unless another continuum is named, on B3LYP-D4's structures, which a learned potential proposed, and with B3LYP-D4's vibrations. Any CCSD(T) is Psi4 1.11's DLPNO, with MP2's correction to the basis limit and ωB97M-V's solvation. The separate reactants are the cluster alone, and the etchant with its waters, each at 1 mol/L but for water, which is pure. Every method's barrier is along the path whose top is the lowest found by ωB97M-V, though it may start from a minimum beside that path, and every method's highest free energy is on that same path, which needn't be the lowest by the other methods. These calculations missed their check against measurements. ωB97M-V's barriers are 13 kJ/mol (17%) off on average for molecules in water, and order 49 of 53 clearly different pairs rightly, but its differences are about as far off as the measured ones are large. Against films' etch rates it's 27 kJ/mol (30%) off for Si, Ge and their compounds, and 44 (54%) too low for metals' oxides. It orders only 24 of 35 clear pairs of films rightly, and wrongly makes nitride faster than silica in dilute HF, and Ge slower than Si in H₂O₂."], "members": [{"member": "SiH₃–OH", "note": "Associative.", "ωB97M-V": 60.1, "PBE0-D3(BJ)": 54.8, "r²SCAN-D4": 51.6, "LC-ωPBE-D3(BJ)": 58.0, "CCSD(T)": 72.9, "ωB97M-V in C-PCM": 63.7}, {"member": "SiH₂(SiH₃)–OH", "note": "Associative. Its record lists a doubt.", "ωB97M-V": 52.8, "PBE0-D3(BJ)": 50.3, "r²SCAN-D4": 49.6, "LC-ωPBE-D3(BJ)": 49.5, "ωB97M-V in C-PCM": 53.4}, {"member": "SiH(SiH₃)₂–OH", "note": "Direct.", "ωB97M-V": 58.1, "PBE0-D3(BJ)": 56.5, "r²SCAN-D4": 57.2, "LC-ωPBE-D3(BJ)": 54.0, "ωB97M-V in C-PCM": 61.9}, {"member": "Si(SiH₃)₃–OH", "note": "Direct.", "ωB97M-V": 57.4, "PBE0-D3(BJ)": 59.8, "r²SCAN-D4": 60.3, "LC-ωPBE-D3(BJ)": 53.8, "ωB97M-V in C-PCM": 62.6}], "agreement": {"margin": 4.0, "all methods": {"on_each_member's_sign": {"agree": 4, "disagree": 0}, "on_each_pair's_order": {"agree": 2, "disagree": 1, "too_close_to_tell": 3}}, "PBE0-D3(BJ) against ωB97M-V": {"on_each_member's_sign": {"agree": 4, "disagree": 0}, "on_each_pair's_order": {"agree": 3, "disagree": 0, "too_close_to_tell": 3}, "mean_difference": -1.75, "mean_absolute_difference_as_percent_of_the_mean_size": 5.2, "mean_absolute_difference_in_changes_between_members_as_percent_of_their_mean_size": null}, "r²SCAN-D4 against ωB97M-V": {"on_each_member's_sign": {"agree": 4, "disagree": 0}, "on_each_pair's_order": {"agree": 2, "disagree": 0, "too_close_to_tell": 4}, "mean_difference": -2.42, "mean_absolute_difference_as_percent_of_the_mean_size": 6.8, "mean_absolute_difference_in_changes_between_members_as_percent_of_their_mean_size": null}, "LC-ωPBE-D3(BJ) against ωB97M-V": {"on_each_member's_sign": {"agree": 4, "disagree": 0}, "on_each_pair's_order": {"agree": 3, "disagree": 0, "too_close_to_tell": 3}, "mean_difference": -3.28, "mean_absolute_difference_as_percent_of_the_mean_size": 5.7, "mean_absolute_difference_in_changes_between_members_as_percent_of_their_mean_size": null}, "ωB97M-V in C-PCM against ωB97M-V": {"on_each_member's_sign": {"agree": 4, "disagree": 0}, "on_each_pair's_order": {"agree": 3, "disagree": 0, "too_close_to_tell": 3}, "mean_difference": 3.3, "mean_absolute_difference_as_percent_of_the_mean_size": 5.8, "mean_absolute_difference_in_changes_between_members_as_percent_of_their_mean_size": null}}}, {"quantity": "the path's highest free energy above the separate reactants at 25 °C, in kJ/mol", "methods_and_checks": ["Each cluster is a free molecule, whose name gives the bond that breaks after a dash, or as atoms 1 and 2 of its SMILES, and one step's rate isn't a film's etch rate. The functionals' values are def2-TZVPD single points by PySCF 2.15.1, in SMD water unless another continuum is named, on B3LYP-D4's structures, which a learned potential proposed, and with B3LYP-D4's vibrations. Any CCSD(T) is Psi4 1.11's DLPNO, with MP2's correction to the basis limit and ωB97M-V's solvation. The separate reactants are the cluster alone, and the etchant with its waters, each at 1 mol/L but for water, which is pure. Every method's barrier is along the path whose top is the lowest found by ωB97M-V, though it may start from a minimum beside that path, and every method's highest free energy is on that same path, which needn't be the lowest by the other methods. These calculations missed their check against measurements. ωB97M-V's barriers are 13 kJ/mol (17%) off on average for molecules in water, and order 49 of 53 clearly different pairs rightly, but its differences are about as far off as the measured ones are large. Against films' etch rates it's 27 kJ/mol (30%) off for Si, Ge and their compounds, and 44 (54%) too low for metals' oxides. It orders only 24 of 35 clear pairs of films rightly, and wrongly makes nitride faster than silica in dilute HF, and Ge slower than Si in H₂O₂."], "members": [{"member": "SiH₃–OH", "ωB97M-V": 60.1, "PBE0-D3(BJ)": 54.8, "r²SCAN-D4": 51.6, "LC-ωPBE-D3(BJ)": 58.0, "CCSD(T)": 72.9, "ωB97M-V in C-PCM": 63.7}, {"member": "SiH₂(SiH₃)–OH", "ωB97M-V": 52.8, "PBE0-D3(BJ)": 50.3, "r²SCAN-D4": 49.6, "LC-ωPBE-D3(BJ)": 49.5, "ωB97M-V in C-PCM": 53.4}, {"member": "SiH(SiH₃)₂–OH", "ωB97M-V": 58.1, "PBE0-D3(BJ)": 56.5, "r²SCAN-D4": 57.2, "LC-ωPBE-D3(BJ)": 54.0, "ωB97M-V in C-PCM": 61.9}, {"member": "Si(SiH₃)₃–OH", "ωB97M-V": 57.4, "PBE0-D3(BJ)": 59.8, "r²SCAN-D4": 60.3, "LC-ωPBE-D3(BJ)": 53.8, "ωB97M-V in C-PCM": 62.6}], "agreement": {"margin": 4.0, "all methods": {"on_each_member's_sign": {"agree": 4, "disagree": 0}, "on_each_pair's_order": {"agree": 2, "disagree": 1, "too_close_to_tell": 3}}, "PBE0-D3(BJ) against ωB97M-V": {"on_each_member's_sign": {"agree": 4, "disagree": 0}, "on_each_pair's_order": {"agree": 3, "disagree": 0, "too_close_to_tell": 3}, "mean_difference": -1.75, "mean_absolute_difference_as_percent_of_the_mean_size": 5.2, "mean_absolute_difference_in_changes_between_members_as_percent_of_their_mean_size": null}, "r²SCAN-D4 against ωB97M-V": {"on_each_member's_sign": {"agree": 4, "disagree": 0}, "on_each_pair's_order": {"agree": 2, "disagree": 0, "too_close_to_tell": 4}, "mean_difference": -2.42, "mean_absolute_difference_as_percent_of_the_mean_size": 6.8, "mean_absolute_difference_in_changes_between_members_as_percent_of_their_mean_size": null}, "LC-ωPBE-D3(BJ) against ωB97M-V": {"on_each_member's_sign": {"agree": 4, "disagree": 0}, "on_each_pair's_order": {"agree": 3, "disagree": 0, "too_close_to_tell": 3}, "mean_difference": -3.28, "mean_absolute_difference_as_percent_of_the_mean_size": 5.7, "mean_absolute_difference_in_changes_between_members_as_percent_of_their_mean_size": null}, "ωB97M-V in C-PCM against ωB97M-V": {"on_each_member's_sign": {"agree": 4, "disagree": 0}, "on_each_pair's_order": {"agree": 3, "disagree": 0, "too_close_to_tell": 3}, "mean_difference": 3.3, "mean_absolute_difference_as_percent_of_the_mean_size": 5.8, "mean_absolute_difference_in_changes_between_members_as_percent_of_their_mean_size": null}}}, {"quantity": "the free energy of the whole reaction with the neutral reagent, between separate molecules with no explicit water at 25 °C, in kJ/mol", "methods_and_checks": ["Each cluster is a free molecule, whose name gives the bond that breaks after a dash, or as atoms 1 and 2 of its SMILES, and one step's rate isn't a film's etch rate. The functionals' values are def2-TZVPD single points by PySCF 2.15.1, in SMD water unless another continuum is named, on B3LYP-D4's structures, which a learned potential proposed, and with B3LYP-D4's vibrations. Any CCSD(T) is Psi4 1.11's DLPNO, with MP2's correction to the basis limit and ωB97M-V's solvation. The separate reactants are the cluster alone, and the etchant with its waters, each at 1 mol/L but for water, which is pure.", "Against eight measured equilibria, ωB97M-V's net reactions are 28 kJ/mol (109%) too favourable for the four in which HF replaces a borate's OH, and 6 (47%) off on average for the rest."], "members": [{"member": "SiH₃–OH", "ωB97M-V": 2.5, "PBE0-D3(BJ)": 2.3, "r²SCAN-D4": 4.7, "LC-ωPBE-D3(BJ)": 0.1, "CCSD(T)": -0.2, "ωB97M-V in C-PCM": 3.6}, {"member": "SiH₂(SiH₃)–OH", "ωB97M-V": 2.4, "PBE0-D3(BJ)": 2.1, "r²SCAN-D4": 4.5, "LC-ωPBE-D3(BJ)": -0.7, "CCSD(T)": 0.8, "ωB97M-V in C-PCM": 4.2}, {"member": "SiH(SiH₃)₂–OH", "ωB97M-V": 2.0, "PBE0-D3(BJ)": 2.5, "r²SCAN-D4": 5.8, "LC-ωPBE-D3(BJ)": -1.8, "CCSD(T)": 0.4, "ωB97M-V in C-PCM": 4.3}, {"member": "Si(SiH₃)₃–OH", "ωB97M-V": 0.1, "PBE0-D3(BJ)": 0.4, "r²SCAN-D4": 4.0, "LC-ωPBE-D3(BJ)": -4.1, "CCSD(T)": -1.4, "ωB97M-V in C-PCM": 2.3}], "agreement": {"margin": 4.0, "all methods": {"on_each_member's_sign": {"agree": 0, "disagree": 0, "too_close_to_tell": 4}, "on_each_pair's_order": {"agree": 0, "disagree": 0, "too_close_to_tell": 6}}, "PBE0-D3(BJ) against ωB97M-V": {"on_each_member's_sign": {"agree": 0, "disagree": 0, "too_close_to_tell": 4}, "on_each_pair's_order": {"agree": 0, "disagree": 0, "too_close_to_tell": 6}, "mean_difference": 0.075, "mean_absolute_difference_as_percent_of_the_mean_size": null, "mean_absolute_difference_in_changes_between_members_as_percent_of_their_mean_size": null}, "r²SCAN-D4 against ωB97M-V": {"on_each_member's_sign": {"agree": 0, "disagree": 0, "too_close_to_tell": 4}, "on_each_pair's_order": {"agree": 0, "disagree": 0, "too_close_to_tell": 6}, "mean_difference": 3.0, "mean_absolute_difference_as_percent_of_the_mean_size": null, "mean_absolute_difference_in_changes_between_members_as_percent_of_their_mean_size": null}, "LC-ωPBE-D3(BJ) against ωB97M-V": {"on_each_member's_sign": {"agree": 0, "disagree": 0, "too_close_to_tell": 4}, "on_each_pair's_order": {"agree": 0, "disagree": 0, "too_close_to_tell": 6}, "mean_difference": -3.37, "mean_absolute_difference_as_percent_of_the_mean_size": null, "mean_absolute_difference_in_changes_between_members_as_percent_of_their_mean_size": null}, "CCSD(T) against ωB97M-V": {"on_each_member's_sign": {"agree": 0, "disagree": 0, "too_close_to_tell": 4}, "on_each_pair's_order": {"agree": 0, "disagree": 0, "too_close_to_tell": 6}, "mean_difference": -1.85, "mean_absolute_difference_as_percent_of_the_mean_size": null, "mean_absolute_difference_in_changes_between_members_as_percent_of_their_mean_size": null}, "ωB97M-V in C-PCM against ωB97M-V": {"on_each_member's_sign": {"agree": 0, "disagree": 0, "too_close_to_tell": 4}, "on_each_pair's_order": {"agree": 0, "disagree": 0, "too_close_to_tell": 6}, "mean_difference": 1.85, "mean_absolute_difference_as_percent_of_the_mean_size": null, "mean_absolute_difference_in_changes_between_members_as_percent_of_their_mean_size": null}}}]}